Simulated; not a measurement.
{"molecule": "BCl3(NCMe)", "what": "The cross section and rate for the ionisation of (acetonitrile)trichloroboron by electrons, with its polarisability, in the gas", "formula": "C2H3BCl3N", "ligands": {"NCMe": "acetonitrile"}, "about": "Each species is calculated as one molecule in vacuum, in its lowest form found. Molecules are chosen to fill series, and some have never been made.", "series": ["The ions of MCl3(NCMe), in the gas", "The ions of B(NCMe)X3, in the gas", "The ions of BCl3L (L neutral), in the gas"], "method": {"structure": "The lowest form found of the neutral, a singlet, from starts that the learned potential OrbMol-v2 proposed. It was relaxed in ωB97X-D3(BJ), in PySCF.", "cross_section": "The binary-encounter-Bethe (BEB) model of Kim and Rudd (Phys. Rev. A 50, 3954), a formula with no fitted constant, on the binding and kinetic energies of Hartree–Fock orbitals from PySCF 2.15.1. Those are in def2-TZVP. The level with the largest share (94%) of the orbital that ωB97X-D3(BJ)'s ion lacks is moved to ωB97M-V's vertical ionisation energy, as is any that lies above that, and the others keep Hartree–Fock's energies, which are often too deep. The rates depend strongly on those levels, so they're rougher than the peak. It's the total over all the ions that a collision gives, but leaves out excitation followed by autoionisation. Orbitals of like energies are listed together. Atoms beyond Ne have that basis uncontracted, and SBKJC core potentials, after Huo and Kim (Chem. Phys. Lett. 319, 576). Ionisation from those cores is left out.", "on_G₀W₀'s_levels": "The same sum, on ωB97X-D3(BJ)'s orbitals in that basis, with their binding energies from PySCF's G₀W₀ (density-fitted, by analytic continuation), and with no level moved. Each estimates a band of the photoelectron spectrum, without spin–orbit coupling, though beyond about 20 eV a real band often breaks up into satellites. Levels that DFT puts deeper than 40 eV only keep DFT's energies, and are marked so. A level's make-up is Löwdin's, in the free atoms' orbitals.", "dipole_and_polarisability": "ωB97M-V without its VV10 term, in PySCF, with all electrons in x2c-TZVPPall and diffuse functions. The polarisability is the electronic part alone, from the dipole in small static fields."}, "checks_against_measurements": ["On 13 measured peak cross sections of main-group molecules (etchants, CO2 and halides of Si, Ga, Ge and Sn), BEB on Hartree–Fock's levels is off by a mean of 1.54 Å² (20.6%), and it misses the limits that were set beforehand (20% in values, 50% in their differences, and 85% of those with the right sign). Its mean signed error is -9.8%, and its largest is 3.71 Å². Its differences between related molecules are 38% off, and 10 of the 11 that are clearly not zero have the right sign. On those 13, BEB on G₀W₀'s levels is off by 22.7%, and misses the limits too. On 7 more (alcohols, oxides of nitrogen and C2H2), which are too few to judge, the two are off by 12.5% and 20.6%, or 16.1% and 19.5% with a rough value for SiMe4.", "The rates, and the cross sections away from the peak, aren't checked.", "On 240 measured photoelectron bands up to 20 eV, of 50 small closed-shell molecules with no metal (matched in order), G₀W₀ is off by a mean of 0.24 eV (1.6%) and at most 1.0 eV, which passes the limit of 3% that was set beforehand. On 58 measured first bands of closed shells, many with heavy atoms, G₀W₀ is off by a mean of 0.15 eV (1.3%) and at most 0.5 eV, which passes the limit of 3% that was set beforehand. Radicals' aren't checked.", "On 16 measured polarisabilities (of hydrides, halides, three metallocenes and OsO4), ωB97M-V is off by a mean of 0.31 Å³ (3.6%), which passes the limit of 6% that was set beforehand, as do its trends. It had no case like this one, so this counts as unchecked."], "vertical_ionisation_energy_eV": {"ωB97M-V": 10.05, "PBE0-D3(BJ)": 9.69, "r²SCAN-D4": 9.46, "B2GP-PLYP-D3(BJ)": 9.98, "CCSD(T)": 10.24}, "Hartree–Fock_orbitals_[binding_eV,kinetic_eV,electrons]": [[10.9, 25.5, 2, "moved to the ionisation energy"], [11.4, 25.0, 4], [12.1, 24.9, 6], [14.2, 27.7, 4], [16.1, 33.3, 4], [16.6, 28.0, 2], [18.9, 27.8, 4], [20.2, 38.4, 2], [23.1, 45.1, 2], [28.6, 15.3, 4], [30.0, 30.4, 2], [30.5, 24.7, 2], [36.6, 61.0, 2], [210.4, 297.0, 2], [309.3, 435.8, 4], [426.6, 601.8, 2]], "BEB_cross_section_Å²": {"12 eV": 0.432, "15 eV": 2.46, "20 eV": 6.2, "30 eV": 11.6, "50 eV": 16.2, "70 eV": 17.1, "100 eV": 16.6, "200 eV": 13.0, "500 eV": 7.53, "1000 eV": 4.54}, "its_peak": {"eV": 72, "Å²": 17.1}, "BEB_rate_coefficient_for_Maxwellian_electrons_m³_per_s": {"kT = 2 eV": {"value": 3.6e-16, "with_the_methods'_highest_and_lowest_ionisation_energies": [3.4e-16, 4.2e-16]}, "kT = 3 eV": {"value": 3.2e-15, "with_the_methods'_highest_and_lowest_ionisation_energies": [3.1e-15, 3.5e-15]}, "kT = 5 eV": {"value": 2.2e-14, "with_the_methods'_highest_and_lowest_ionisation_energies": [2.2e-14, 2.3e-14]}, "kT = 10 eV": {"value": 1.2e-13, "with_the_methods'_highest_and_lowest_ionisation_energies": [1.2e-13, 1.2e-13]}}, "on_G₀W₀'s_levels": {"G₀W₀_levels_[binding_eV,kinetic_eV,electrons,make-up]": [[10.3, 25.8, 2, "100% Cl 3p"], [10.7, 25.2, 4, "98% Cl 3p"], [11.3, 24.0, 4, "98% Cl 3p"], [11.4, 27.5, 2, "88% Cl 3p"], [13.5, 27.9, 4, "62% Cl 3p"], [15.3, 28.5, 2, "60% Cl 3p"], [15.3, 34.6, 4, "39% N 2p, 26% C 2p"], [17.9, 28.8, 4, "61% C 2p, 22% H 1s"], [18.7, 38.9, 2, "56% C 2p"], [20.5, 44.9, 2, "42% N 2p"], [24.1, 15.4, 4, "80% Cl 3s"], [25.8, 25.2, 2, "47% Cl 3s"], [26.6, 31.8, 2, "34% C 2s, 21% Cl 3s"], [31.6, 62.0, 2, "44% N 2s, 25% C 2s"], [189.6, 296.6, 2, "100% B 1s", "DFT's"], [283.0, 435.3, 4, "99% C 1s", "DFT's"], [395.1, 601.2, 2, "99% N 1s", "DFT's"]], "BEB_cross_section_Å²": {"12 eV": 0.767, "15 eV": 3.14, "20 eV": 7.39, "30 eV": 13.5, "50 eV": 18.3, "70 eV": 19.1, "100 eV": 18.3, "200 eV": 14.2, "500 eV": 8.19, "1000 eV": 4.92}, "its_peak": {"eV": 70, "Å²": 19.1}, "BEB_rate_coefficient_for_Maxwellian_electrons_m³_per_s": {"kT = 2 eV": 4.6e-16, "kT = 3 eV": 4e-15, "kT = 5 eV": 2.6e-14, "kT = 10 eV": 1.4e-13}, "agreement": "Its first level, at 10.29 eV, is 2% above ωB97M-V's vertical ionisation energy. Its peak is 11% above that on Hartree–Fock's levels, and its rate at kT = 3 eV is 25% above theirs."}, "in_ωB97M-V": {"dipole_moment_D": 9.53, "mean_polarisability_Å³": 13.3}, "atoms_in_ωB97X-D3(BJ)_Å": "B 0.000 0.000 0.000; Cl -1.312 -1.050 0.701; Cl -0.596 1.615 -0.594; Cl 1.484 0.112 1.049; C 1.275 -2.022 -3.452; C 0.832 -1.323 -2.259; N 0.487 -0.775 -1.324; H 0.760 -2.982 -3.516; H 1.040 -1.418 -4.329; H 2.352 -2.185 -3.393", "run_times": ["ωB97X-D3(BJ) relaxations of a neutral species, with its vibrations, and its single points in four functionals and with spin–orbit coupling, and its ions at that structure, its Hartree–Fock orbitals and its dipole in small fields, in PySCF (10 atoms): 470 s on 8 vCPUs (AMD EPYC).", "ωB97X-D3(BJ) single points of a neutral and its cation, with the neutral's Hartree–Fock orbitals and G0W0 levels, in PySCF (10 atoms): 121 s on 4 vCPUs (AMD EPYC)."]}